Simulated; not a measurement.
{"formula": "Al2SiTe", "space_group": "I-42d", "property": "point defect", "of": {"defect": "Mg on Al's site"}, "method": {"name": "DD-RSH-CAM supercell at one k-point, with the atoms held where r²SCAN+rVV10 left them after a search in PBEsol, and corrected for its size", "program": "VASP 6.6.1, with our DFT code for the band gap and the permittivities, and pydefect 0.10.1 for the correction", "known_error": "Four deep acceptors' levels were 0.4 to 1.2 eV deeper than measured."}, "notes": ["Charges from +1 to −1 were calculated, in a supercell of 48 atoms whose images lie 11.1 Å apart. There, at one mean-value k-point, away from Γ, VASP relaxed nine defect structures with PBEsol, and then, with r²SCAN+rVV10, the best at each charge that the defect held. A relaxation stops, often at its first step in the second functional, once it is predicted to gain under 4 meV more in the first or 8 meV in the second, and that gain is counted. One that runs out of steps may have up to 50 meV left. The size correction (after Kumagai and Oba) uses a static permittivity of 11.5 to 12.1 by axis.", "Only the nearest neighbours are listed, so longer bonds may be left out.", "The remaining notes are on the crystal's structure and ground state.", "The gap in r²SCAN+rVV10 is typically 20 to 30% too narrow, by our tests.", "With spin–orbit coupling a gap in r²SCAN+rVV10 is usually too narrow, so it needn't be nearer the real one than the gap without."], "caution": "Some of these results are doubtful; see the notes after them.", "values": {"host_band_gap_eV": 1.65, "stable_charges": [0, -1], "further_charges_may_be_stable": true, "transition_levels": [{"charges": "0/-1", "above_valence_band_eV": 0.58, "below_conduction_band_eV": 1.07}]}, "structure": {"cell": {"a": 5.941, "c": 11.883}, "sites": [["Al", "8d", 0.2047, 0.25, 0.125], ["Si", "4a", 0, 0, 0], ["Te", "4b", 0, 0, 0.5]], "relaxed_in": "r²SCAN+rVV10", "starting_structure": "a calculated one from the Alexandria database"}, "ground_state": {"method": "r²SCAN+rVV10", "program": "our DFT code", "energy_above_hull_meV_per_atom": 41, "magnetic_order": "none"}, "notes_on_the_results": {"notes": ["VASP then ran DD-RSH-CAM on three of the defect's structures and on the perfect cell, with the atoms held. Those are the states that were stable in r²SCAN or might become so, and the hybrid hasn't tested any other charge. The valence-band top is the perfect cell's highest level, moved by r²SCAN's step from its k-point to the true top, and the gap of 1.6 eV is DD-RSH-CAM's by our DFT code. These values leave out spin–orbit coupling, which narrows the ground state's gap by 0.12 eV. DD-RSH-CAM's share of exact exchange falls from 100% at short range to 10% at long range, which is the inverse of the crystal's electronic permittivity, and is half way between at 0.4 Å.", "As the Fermi level rises through the gap, the defect's charge goes from 0 to −1. (0/−1) lies 0.58 eV above the valence-band top and 1.07 eV below the conduction-band bottom. No positive state was found to be stable in the gap (but no starting structure put a second hole into the first one's distortion).", "Counting from the valence-band top, the study from r²SCAN+rVV10's energies, in HSE06's gap of 1.6 eV, has (0/−1) at 0.52 eV. That puts (0/−1) 1.06 eV below HSE06's conduction-band bottom. That study's energy at a charge of 0 isn't plain r²SCAN's, whose self-interaction tends to spread a carrier. The trapped hole's energy is taken from its orbital, as calculated in the same structure without that carrier.", "At a charge of −1, it has 2 Si at 2.54 Å and 2 Te at 2.82 Å, where Al had 2 Si at 2.43 Å and 2 Te at 2.74 Å. At a charge of 0, with one unpaired electron and 51% of the atoms' spin on two Si, it has 2 Si at 2.56 to 2.67 Å and 2 Te at 2.80 Å, where Al had 2 Si at 2.43 Å and 2 Te at 2.74 Å.", "At a charge of 0 a carrier has a wide orbital, which in so small a cell gains up to 0.18 eV too much by exchange with itself, so it may be bound that much less. With self-interaction taken out, the study in r²SCAN traps a hole 0.52 eV from the valence-band top, at a charge of 0. Methods can differ by half an eV or more on such a carrier, even on one structure."]}, "run_times": {"this_property": ["Our DFT code, r²SCAN DFPT permittivity and Born charges with their ground state (8 atoms, 147 k-points, 8×8×8 k-mesh for the density and further k-points of its own for the field's response): 3.1 min on 4 vCPUs (AMD EPYC 7R32).", "Our DFT code, RPA@r²SCAN dielectric matrix at one q-point with its ground state (8 atoms, 4 k-points, 875 empty bands, 150 eV screening cutoff): 17 s on 16 vCPUs (AMD EPYC).", "Our DFT code, DD-RSH-CAM single point (8 atoms, 75 k-points): 36 s on 16 vCPUs (AMD EPYC).", "Our DFT code, DD-RSH-CAM's screened stand-in single point with band energies (8 atoms, 75 k-points, bands at 3 k-points): 67 s on 16 vCPUs (AMD EPYC).", "Our DFT code, r²SCAN single point, 2 runs (8 atoms): 4 s (75 k-points) and 9 s (200 k-points) on 4 vCPUs.", "Our DFT code, r²SCAN single point with band energies, 3 runs (8 atoms, 75 k-points): from 5 s (bands at 6 k-points) to 8 s (bands at 22 k-points) on 4 vCPUs, summing to 20 s.", "Our DFT code, HSE06 single point with band energies (8 atoms, 75 k-points, bands at 3 k-points): 58 s on 16 vCPUs (AMD EPYC).", "Our DFT code, r²SCAN single point with band energies (8 atoms, 5×5×5 k-mesh, bands at 4 k-points): 7 s on 4 vCPUs (AMD EPYC).", "Our DFT code, r²SCAN DFPT Γ-point phonons, permittivity and Born charges with their ground state (8 atoms, 147 k-points, 8×8×8 k-mesh for the density and further k-points of its own for the field's response): 28 s on 16 vCPUs (AMD EPYC).", "pydefect, finite-size charge corrections, 12 runs: 2 to 3 s each on 4 vCPUs, summing to 26 s.", "Its runs, timed or not, include those on the perfect crystal, and the semilocal search for the defect's structures."]}}